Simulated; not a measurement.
{"property": "XPS core-level shifts at a defect", "host": "germanium", "formula": "Ge", "space_group": "Fd-3m", "defect": "N on a site of Ge next to an interstitial O", "symbol": "N_Ge–O_i(+1)", "charge": 1, "series": ["Core-level shifts of O in germanium", "Core-level shifts of the host's atoms around a guest on a site of Ge next to an interstitial O in germanium"], "method": "Every value is calculated by DFT, and not measured, in the plane-wave PAW program VASP 6.6.1. The cell has 216 sites, on the measured lattice (at 298 K, doi:10.1107/S0021889875010965), with one mean-value k-point, a cutoff of 410 eV, a finer grid for the density than usual and the PAW files Ge_GW, N and O. The Ge that gets a hole has Ge_d_GW instead, whose d shell is in the valence, both with the hole and without, but not in the relaxation or the table of atoms. The start is the lowest state of this charge in an earlier search of many sites, shapes and spins, in r²SCAN and HSE06. Its relaxation is in the meta-GGA r²SCAN, as a closed shell. That state's bonds, charges and core levels are used to choose at most three atoms, within 5.5 Å of the defect. On that structure, r²SCAN, the screened hybrid HSE06 and the GGA PBEsol give each one's binding energy as the difference of two total energies (ΔSCF), without and with a whole core hole. Its electron leaves the cell, the valence electrons relax, and the atoms and the other core electrons are held. The hole has no spin, and there is no spin–orbit coupling. Such an energy holds a constant of the PAW file, so only its shift is given, from a reference in the same supercell. Our own code aligns each cell with the perfect one by its far atoms' core levels, and takes out the potential of a charged defect's images, as Kumagai and Oba's point charges (Phys. Rev. B 89, 195205) in the crystal's calculated static permittivity. Bader charges are from critic2, with the smooth valence density summed in the whole density's basins, so they can differ from all-electron ones. The warm-ups start from neutral atoms' density, which in a charged cell draws a harmless warning from VASP's mixer (BRMIX).", "definitions": "A positive shift is to a higher binding energy. It's that between two peaks of one sample, with one Fermi level, in the limit of few defects. A defect that moves the Fermi level also moves all the peaks together, which isn't counted. A charged defect's own potential is counted, with no screening by free carriers or by a nearby defect of the other sign. The initial-state part is from the Kohn–Sham core level in the ground state, and the screening part is the rest, which is negative where the electrons screen the hole better than at the reference. The final state is the one that an SCF with a closed shell reached, and there are no satellites, widths or intensities. Few atoms lie beside a dilute defect, so a shift doesn't show that its peak could be seen. A small v is a vacancy.", "lab_check": "This method missed its lab check, whose mark was a mean miss of 25%. On 36 shifts of a host's atom with one or two known bonds changed, r²SCAN's mean miss was 0.63 eV, or 56% of the measured shifts' mean size (59% in HSE06 and 52% in PBEsol). Of the 34 that were measured at 0.3 eV or more, it gave 33 the right sign and 1 almost no shift, but it gave the smaller shift of Si–H in silicon the wrong sign. All are lines of O, C, Si, Ge or As, so no metal's line was checked, and none was measured at a lone defect in a bulk crystal. They are of the same bond at a surface, at an interface or in a film, where its strain, screening and charge differ. Our shift was too large in 13 of the 14 where our defect was charged (mostly O–H), and too small in 15 of the 22 where it was neutral. On 6 shifts between two forms of a guest, mostly in heavily doped or implanted samples, r²SCAN's mean miss was 2.55 eV (89%), with every sign right. Most of that miss is from two shifts in SiO₂ between forms of opposite charge, which it made about 2.5 times too large.", "known_error": "In our tests in r²SCAN, a cell about twice as large moved 35 shifts at 16 charged defects by a mean 0.02 eV (1.5% of their mean size) and at most 0.08, and 12 shifts at 6 neutral ones by a mean 0.04 eV (6%) and at most 0.15, at a deep defect in silicon. A cutoff of 600 eV with harder PAW files for the light elements moved 20 shifts by a mean 0.01 eV (0.7%). Like atoms' core levels in the perfect cells differ by up to 0.04 eV, and mostly by under 0.01, so a shift of under 0.1 eV means little. Searching 61 defects again, with three times the random moves, found a lower state at 7 of their 183 stable charges (4%).", "notes": ["With one k-point, atoms that should be alike beside a deep defect in silicon can differ in their places and shifts, and the most shifted of them is the one given. This host's narrow gap probably gives it the same error."], "lines": [{"line": "O 1s", "atom": "O1", "which": "the defect's own O", "neighbours_in_r²SCAN": "2 Ge at 1.76 to 1.82 Å", "Bader_charge_in_r²SCAN_e": -1.21, "against": "the line of O_i(0) in the same crystal", "note": "With the hole the lowest empty level lies only 0.09 eV in PBEsol above the highest filled one, at this k-point. So some charge may have fallen towards that hole, or another final state may lie close by, and this shift is less sure.", "shift_eV": {"r²SCAN": 0.47, "HSE06": 0.47, "PBEsol": 0.42}, "agreement_between_methods": "The three methods agree on the sign. They span 0.05 eV, or 11% of their mean size.", "parts_in_r²SCAN_eV": {"initial_state": 0.49, "screening": -0.02}, "alignment_and_images_included_in_r²SCAN_eV": 0.11, "reference_sites_in_r²SCAN": [{"neighbours": "2 Ge at 1.79 Å", "Bader_charge_e": -1.22}]}, {"line": "N 1s", "atom": "N2", "which": "the defect's own N", "neighbours_in_r²SCAN": "4 Ge at 2.04 to 2.16 Å", "Bader_charge_in_r²SCAN_e": -1.31, "against": "the line of N_Ge(-1) in the same crystal", "no_value": {"r²SCAN": "With the core hole, the far atoms feel about half of the usual charge or less, by a rough test of ours. So unless a filled defect level is only polarised, the valence band may have given the defect much of an electron, leaving a hole spread over the cell, whose energy this cell can't give."}}, {"line": "Ge 2p", "atom": "Ge3", "which": "the Ge whose bonds the defect changes most, or one of several such, which is on or near a site of its own, 1.8 Å from the nearest part of the defect", "neighbours_in_r²SCAN": "1 O at 1.76 Å, 1 N at 2.04 Å and 2 Ge at 2.51 Å", "Bader_charge_in_r²SCAN_e": 0.96, "against": "the line of Ge in the perfect crystal", "note": "With the hole the lowest empty level lies only 0.09 eV in r²SCAN and 0.03 eV in PBEsol above the highest filled one, at this k-point, and the far atoms feel only part of the charge that they do of a hole in the perfect crystal (60% in PBEsol). So some charge may have fallen towards that hole, or another final state may lie close by, and this shift is less sure.", "shift_eV": {"r²SCAN": 1.08, "HSE06": 1.13, "PBEsol": 0.93}, "agreement_between_methods": "The three methods agree on the sign. They span 0.20 eV, or 19% of their mean size.", "parts_in_r²SCAN_eV": {"initial_state": 0.71, "screening": 0.37}, "alignment_and_images_included_in_r²SCAN_eV": 0.13, "reference_sites_in_r²SCAN": [{"neighbours": "4 Ge at 2.45 Å", "Bader_charge_e": 0.0}]}], "structure_in_r²SCAN": {"shape": "One O lies between the sites, with 2 Ge at 1.76 to 1.82 Å. One N lies on a 4-fold site of Ge, with 4 Ge at 2.04 to 2.16 Å. Those two atoms are 2.68 Å apart. Of the host's other atoms, these have drawn apart: Ge–Ge from 2.45 to 3.35 Å.", "largest_force_eV_per_Å": 0.02, "triplet_above_the_closed_shell_at_this_structure_and_k_point_eV": 0.4, "nearest_and_most_shifted_atoms": {"columns": "atom, x, y and z (Å from the defect's middle), Bader charge (e), and initial-state shift (eV; Ge 2p, N 1s and O 1s) from its own site in the perfect crystal, or for one of the defect's own atoms from its reference. The initial-state shifts of Ge are rough here, with the d shell frozen, which has moved them by up to 0.6 eV, or more than their size", "rows": ["O1 -0.949 -0.947 -0.030 -1.21 +0.49", "N2 0.950 0.947 0.030 -1.31 +1.81", "Ge3 -0.160 -0.162 1.338 +0.96 +0.71", "Ge4 -2.212 -2.214 -0.340 +0.54 +0.11", "Ge5 2.137 2.135 1.199 +0.39 +0.87", "Ge6 2.045 -0.400 -1.259 +0.38 +1.11", "Ge7 -0.399 2.043 -1.260 +0.38 +1.11", "Ge8 -3.568 -0.643 -1.571 +0.00 -0.04", "Ge9 -0.640 -3.569 -1.571 +0.00 -0.04", "Ge10 -1.953 0.752 -2.781 +0.03 +0.31", "Ge11 0.754 -1.954 -2.781 +0.03 +0.31", "Ge12 -1.941 0.902 2.745 -0.02 +0.23", "Ge13 0.904 -1.944 2.744 -0.02 +0.23", "Ge14 0.804 3.599 2.725 -0.01 +0.23", "Ge15 3.601 0.802 2.725 -0.01 +0.23", "Ge16 3.627 3.625 -0.092 -0.01 +0.19", "Ge17 3.580 -1.944 -0.025 -0.01 +0.27", "Ge18 -1.942 3.579 -0.025 -0.01 +0.27"]}, "references": {"N_Ge(-1)": "One N lies 0.86 Å from a 4-fold site of Ge, with 3 Ge at 1.94 to 1.95 Å.", "O_i(0)": "One O lies between the sites, with 2 Ge at 1.79 Å. Of the host's other atoms, these have drawn apart: Ge–Ge from 2.45 to 3.36 Å."}, "primitive_cell_Å": ["0.0000 2.8289 -2.8289", "-2.8285 -2.8288 0.0000", "0.0000 2.8289 2.8289"], "supercell_matrix": [[3, 6, 3], [3, 0, 3], [3, 0, -3]], "nearest_image_Å": 17}, "run_times": ["r²SCAN relaxation in VASP, with core levels and a triplet's single point, 2 runs (216 to 217 atoms): 1,896 to 4,369 s each on 16 vCPUs (AMD EPYC).", "r²SCAN relaxation of the perfect cell in VASP, with core levels (216 atoms): 403 s on 16 vCPUs (AMD EPYC).", "r²SCAN relaxation in VASP, with no result: 1,777 s on 16 vCPUs (Intel Xeon).", "r²SCAN relaxation in VASP, with core levels and a triplet's single point (217 atoms): 1,812 s on 32 vCPUs (AMD EPYC).", "r²SCAN single point in VASP, and its Bader charges in critic2, 4 runs (216 to 217 atoms): 897 to 1,473 s each on 16 vCPUs (AMD EPYC).", "r²SCAN single points without a core hole and with each, in VASP, from a semilocal warm-up, 5 runs (216 to 217 atoms): 807 to 2,154 s each on 16 vCPUs (AMD EPYC, Intel Xeon).", "HSE06 single point without a core hole, in VASP, from a semilocal warm-up, 5 runs (216 to 217 atoms): 1,335 to 3,579 s each on 16 vCPUs (AMD EPYC, Intel Xeon).", "HSE06 single point with a core hole, in VASP, from a semilocal warm-up, 4 runs (216 to 217 atoms): 1,530 to 2,437 s each on 16 vCPUs (AMD EPYC, Intel Xeon).", "PBEsol single points without a core hole and with each, in VASP, from a semilocal warm-up, 4 runs (216 to 217 atoms): 379 to 967 s each on 16 vCPUs (AMD EPYC, Intel Xeon).", "PBEsol single point without a core hole, in VASP, from a semilocal warm-up (216 atoms): 180 s on 16 vCPUs (AMD EPYC)."]}